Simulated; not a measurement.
{"formula": "AgTiO(PO4)", "space_group": "C2/c", "property": "effective masses", "method": {"name": "r²SCAN without spin–orbit coupling or phonons, as the bare bands' conductivity masses, averaged over each edge's carriers at 300 K", "program": "The DFT code and BoltzTraP2 26.3.1", "known_error": "We have no test on bands as narrow as its holes', whose masses depend strongly on the functional, and whose real carriers often hop as small polarons, while in our tests the electrons' masses of 12 semiconductors were 8% off HSE06's."}, "notes": ["A carrier's mass is the harmonic mean over directions.", "The distance to the next band is the least at one k-point, among the states within 0.1 eV of the edge.", "Coordinates of k are in the reciprocal axes of the conventional cell.", "The remaining notes are on the crystal's structure and ground state.", "r²SCAN puts Cu's and Ag's filled d levels too high, so such a compound's gap is typically 0.8 to 1.5 eV too narrow, and can close."], "structure": {"cell": {"a": 6.736, "b": 8.623, "c": 7.138, "beta": 115.73}, "sites": [["Ag", "4e", 0, 0.3269, 0.25], ["Ti", "4a", 0, 0, 0], ["P", "4e", 0, 0.6813, 0.25], ["O", "4e", 0, 0.0626, 0.25], ["O", "8f", 0.0853, 0.2158, 0.6233], ["O", "8f", 0.1859, 0.4256, 0.8972]], "relaxed_in": "r²SCAN", "starting_structure": "a calculated one from the Alexandria database"}, "values": {"electron_mass_mₑ": 2.1, "electron_masses_by_direction_mₑ": {"at 2° from c": 0.8, "at 2° from the normal to the bc plane": 11, "along b": 12}, "electron_density_of_states_mass_mₑ": 5.2, "effective_density_of_conduction_states_at_300_K_per_cm3": 3e+20, "conduction_bottom_at": "zone-boundary point k = (0.5, 0.5, 0)", "distance_to_the_next_conduction_band_eV": 0.03, "hole_mass_mₑ": 7.3, "hole_masses_by_direction_mₑ": {"at 9° from c": 4.5, "at 9° from the normal to the bc plane": 7.4, "along b": 19}, "hole_density_of_states_mass_mₑ": 11, "effective_density_of_valence_states_at_300_K_per_cm3": 9e+20, "valence_top_at": "Γ", "distance_to_the_next_valence_band_eV": 0.09}, "ground_state": {"method": "r²SCAN", "program": "dft", "energy_above_hull_meV_per_atom": 27, "magnetic_order": "none"}, "notes_on_the_results": {"notes": ["The remaining notes are on the crystal's structure and ground state.", "Another structure of this formula, one from the Materials Project in space group Pna2_1, lies 10 meV per atom below the crystal."]}, "run_times": {"this_property": ["r²SCAN single point with band energies, 5 runs (16 atoms, 48 k-points): from 8 s (bands at 86 k-points) to 17 s (bands at 320 k-points) on 16 vCPUs (AMD EPYC), summing to 63 s.", "r²SCAN single point with band energies (16 atoms, 48 k-points, bands at 1 k-point): 9 s on 4 vCPUs (AMD EPYC).", "BoltzTraP2, band interpolation and Boltzmann transport (16 atoms, 8 bands, 608 irreducible k-points): 13 s on 4 vCPUs (Intel Xeon).", "Together these used 18 vCPU-minutes."]}}